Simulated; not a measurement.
{"formula": "Ca2CrAl3", "space_group": "P6_3/mmc", "property": "plasma frequency and Fermi velocity", "method": {"name": "r²SCAN", "program": "The DFT code and BoltzTraP2 26.3.1", "known_error": "In our tests on 28 metals, its plasma frequencies missed the measured ones by 13% in the median and were mostly too high, most of all in the magnets Fe and FeSn, at 1.7 and 2.6 times the measured."}, "notes": ["BoltzTraP2 interpolated the bands from 1260 irreducible k-points. The sums over the Fermi surface are at 300 K, without spin–orbit coupling. The plasma frequency is Drude's, unscreened. All electrons are taken to have one mean free path λ, which isn't calculated. Correlations that make electrons heavier are left out.", "These are the figures of the magnetic order that is given, and can change much with that order.", "The remaining notes are on the crystal's structure and ground state.", "r²SCAN puts the magnetic metals Cr, Fe and Co too low in energy beside many of their compounds, so one that has been made can seem unstable, most of all where that element is among its competing phases.", "r²SCAN can give a metal moments that are too large, or that the real one lacks, and can choose the wrong order."], "caution": "The crystal's structure or ground state is in some doubt; see the notes after the results.", "values": {"plasma_frequency_eV": 4.14, "rms_fermi_velocity_1e5_m_per_s": 6.05, "resistivity_times_mean_free_path_1e-16_ohm_m2": 18.2, "lowest_plasma_frequency_eV": 0.93, "highest_plasma_frequency_eV": 5.02, "resistivity_times_mean_free_path_along_best_axis_1e-16_ohm_m2": 12.5, "resistivity_times_mean_free_path_along_worst_axis_1e-16_ohm_m2": 218}, "structure": {"cell": {"a": 5.701, "c": 9.128}, "sites": [["Ca", "4f", "1/3", "2/3", 0.0605], ["Cr", "2a", 0, 0, 0], ["Al", "6h", 0.8357, 0.6714, 0.25]], "relaxed_in": "r²SCAN", "starting_structure": "a calculated one from the Alexandria database"}, "ground_state": {"method": "r²SCAN", "program": "dft", "energy_above_hull_meV_per_atom": 15, "magnetic_order": "antiferromagnetic"}, "notes_on_the_results": {"notes": ["The plasma frequency is 5.02 eV in the ab plane and 0.93 along c, with a root mean square of 4.14. On their own k-mesh, these sums have 0.38 states per eV and atom at the Fermi level.", "The resistivity times λ is 12.5 × 10⁻¹⁶ Ω m² in the ab plane and 218 along c, with a harmonic mean of 18.2.", "The remaining notes are on the crystal's structure and ground state.", "A non-collinear magnetic order, of which none was calculated, is likely to be lower.", "In its magnetic order, a distortion strains the crystal by up to 0.6%, which is averaged out in the structure that is given."]}, "run_times": {"this_property": ["r²SCAN single point with band energies, 11 runs (24 atoms, 200 k-points, spin-polarised): from 46 s (bands at 36 k-points) to 2.4 min (bands at 320 k-points) on 16 vCPUs, summing to 15 min.", "BoltzTraP2, band interpolation and Boltzmann transport, 5 runs (24 atoms, 20 bands): from 3 s (36 irreducible k-points) to 11 s (1,260 irreducible k-points) on 4 vCPUs (AMD EPYC), summing to 27 s.", "Together these used 4.1 vCPU-hours."]}}